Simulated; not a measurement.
{"formula": "PdAuZnGa", "space_group": "F-43m", "property": "optical response and colour of a metal", "method": {"name": "r²SCAN", "program": "dft", "known_error": "In our tests on 21 metals, its reflectance near 633 nm missed the measured one by 4 percentage points in the median, but by 19 to 28 in copper, TiN and AuAl₂, and in an earlier test by 38 in VN."}, "notes": ["The spectrum is that of independent particles, without local fields or spin–orbit coupling. The free electrons' damping isn't calculated, but taken as 0.1 eV. The transitions between bands are smeared by 0.1 eV, and their lifetimes, which would smooth peaks and dips, are left out.", "A reflectance is a flat surface's at normal incidence, and the colour is that of its mirror reflection in daylight. They and ε are means over polarisations. The film is free-standing and has that mean ε, and the sunlight is AM1.5G. The sphere is far smaller than the wavelength, and a value for a range is a mean over photon energy. The dip is the lowest clear local minimum from 390 to 750 nm, and its place is only rough.", "r²SCAN puts the filled d bands of Au too high, so any transitions from them begin too low, in a true metal by some tenths of an eV.", "The lowest plasmon is taken as the first energy at which ε₁ rises through zero with an ε₂ under 2, or under 5 if that zero is sharp. The strongest peak of energy loss can lie far higher. Over 8 eV ε₁ often grazes zero, so the plasmon can be many eV wide, and another zero could have counted. Its energy hasn't been tested against measurement."], "structure": {"cell": {"a": 6.222}, "sites": [["Pd", "4a", 0, 0, 0], ["Au", "4b", 0.5, 0.5, 0.5], ["Zn", "4c", 0.25, 0.25, 0.25], ["Ga", "4d", 0.75, 0.75, 0.75]], "relaxed_in": "r²SCAN", "starting_structure": "a calculated one from the Alexandria database"}, "values": {"unscreened_plasma_energy_of_free_electrons_eV": 8.44, "lowest_plasmon_eV": 12.08, "interband_onset_eV": null, "reflectance_percent": {"450 nm": 44, "550 nm": 39, "633 nm": 76, "650 nm": 82}, "permittivity_at_633_nm": {"ε1": -6.9, "ε2": 3.2}, "dip_in_reflectance": {"wavelength_nm": 560, "reflectance_percent": 38}, "interband_ε2": {"0.5 eV": 31, "0.75 eV": 7.6, "1 eV": 3.8, "1.25 eV": 3.0, "1.5 eV": 1.9, "2 eV": 2.5, "3 eV": 10, "5 eV": 5.7}, "plasmonic_quality_−ε1/ε2_at_633_nm": 2.2, "colour_CIELAB": {"L*": 73, "a*": 19, "b*": 1, "C*": 19}, "sunlight_absorbed_by_an_opaque_piece_percent": 25, "daylight_through_a_10_nm_film_percent": 51, "absorption_of_a_small_sphere_in_water_um2_per_um3": {"400 to 700 nm": 28, "700 to 1350 nm": 1.3}, "mean_interband_ε2_from_800_to_2500_nm": 6.5}, "ground_state": {"method": "r²SCAN", "program": "dft", "energy_above_hull_meV_per_atom": 87, "magnetic_order": "none"}, "notes_on_the_results": {"notes": ["The mean ε₁ first rises through zero at 5.23 eV, but with an ε₂ of 5.6 that is too damped to count as a plasmon. The lowest zero that is sharp, or has little loss, is the plasmon at 12.08 eV.", "Up to 8 eV, the mean ε₂ of the transitions between bands has local peaks of 10 at 3.2 eV and 7.4 at 5.9 eV. It is already over 1 at 0.3 eV, the lowest energy that is looked at, so no onset is given. A clear window, in which it stays under 1 just above the plasmon, is looked for only where the plasmon lies under 5 eV.", "Between 0.5 and 5 eV, a small sphere of it in water absorbs with its most prominent peak at 2.04 eV, where its cross-section for each volume is 55 μm² per μm³ and ε is −4.4 + 3.8i. By 5 eV that cross-section has risen further, to 76. The sphere's plasmon needs ε₁ near −3.5 and a small ε₂."]}, "run_times": {"this_property": ["r²SCAN single point with independent-particle optics (4 atoms, 1,024 k-points, 57 bands, k·p interpolation between the k-points): 23 s on 4 vCPUs (AMD EPYC)."]}}